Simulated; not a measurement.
{"formula": "NbTe2", "space_group": "P6_3/mmc", "property": "magnetic moments under pressure", "method": {"name": "r²SCAN+rVV10, from cells of slightly less and more volume with the shape and atoms relaxed, at 0 K", "program": "dft", "known_error": "In our tests of r²SCAN on three strongly magnetic metals, the net moment's fall with pressure was within 12% of the measured one in two of them, but three times too small in YFe₂, and in 29 crystals whose d ln m/d ln V was 1 or more, another meta-GGA found no magnetic order in half, and typically differed by a factor of two in the rest."}, "notes": ["Its molecules, chains or layers are only weakly bound to one another, so the modulus, and any slope per GPa, is rough.", "The values leave out spin–orbit coupling.", "The remaining notes are on the crystal's structure and ground state.", "r²SCAN+rVV10 can give a metal moments that are too large, or that the real one lacks, and can choose the wrong order."], "caution": "Some of these results are doubtful; see the notes after them.", "values": {"log_moment_slope_with_log_volume": 1.91, "hydrostatic_bulk_modulus_GPa": 27.1}, "structure": {"cell": {"a": 3.702, "c": 14.075}, "sites": [["Nb", "2c", "1/3", "2/3", 0.25], ["Te", "4f", "1/3", "2/3", 0.6204]], "relaxed_in": "r²SCAN+rVV10", "starting_structure": "a guess, made by putting other elements into another crystal's structure, and relaxing or resizing it with learned potentials"}, "ground_state": {"method": "r²SCAN+rVV10", "program": "dft", "energy_above_hull_meV_per_atom": 0, "magnetic_order": "ferromagnetic", "kind_of_order_is_decided_in_this_method": false}, "notes_on_the_results": {"notes": ["With 2% less and more volume (steps of 0.02 in ln V), and the shape and atoms relaxed, in the same magnetic order, the pressure changes by +0.59 and −0.49 GPa, which is a bulk modulus of 27.1 GPa. Each 1% of volume changes a by 0.15% and c by 0.71%.", "The integral of the spin density's size, which is 0.35 μB per atom, changes by −4.44% when squeezed and by +3.21% when stretched, so d ln m/d ln V is 1.91. The net moment changes by −0.037 and +0.024 μB per formula unit.", "Its elastic constants give a hydrostatic bulk modulus of 28.8 GPa instead, so the modulus and any slopes are rough.", "The remaining notes are on the crystal's structure and ground state.", "The magnetic order is undecided, since the lowest states are too close to rank with confidence."]}, "run_times": {"this_property": ["r²SCAN+rVV10 relaxation in a fixed cell, 5 runs (6 atoms, 676 k-points, spin-polarised): from 12 s (1 step) to 23 s (2 steps) on 16 vCPUs (Intel Xeon), summing to 90 s."]}}